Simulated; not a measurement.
{"formula": "Na2PbHf2Te6", "space_group": "C2/m", "property": "electric field gradients and quadrupole couplings", "method": {"name": "r²SCAN+rVV10", "program": "dft", "known_error": "In our tests on 74 crystals, 83 quadrupole couplings of various elements lay typically 10% from the measured ones, and within 25% four times in five, though small ones can be far off."}, "notes": ["The gradients are for atoms at rest. Vzz is the tensor's principal value of largest size. A coupling is the size of eQVzz/h, for the isotope's tabulated quadrupole moment Q (Stone, IAEA, INDC(NDS)-0833, 2021). A site's number counts its element's sites in the structure's order.", "Spin–orbit coupling is left out, which can move the gradients at and beside Pb, Hf and Te. In our tests it moved some heavy elements' by next to nothing, and Bi's in Bi₂Se₃ by over half.", "We haven't compared a gradient at Pb with measurement, so the known error doesn't cover it.", "The remaining notes are on the crystal's structure and ground state.", "Without spin–orbit coupling, the gap in r²SCAN+rVV10 of a compound of Pb, Bi or Po can be far wider than the real one, as it is in PbTe and Bi₂Te₃.", "With spin–orbit coupling a gap in r²SCAN+rVV10 is usually too narrow, so it needn't be nearer the real one than the gap without."], "caution": "Some of these results are doubtful; see the notes after them.", "structure": {"cell": {"a": 7.364, "b": 12.949, "c": 7.688, "beta": 107.51}, "sites": [["Na", "4g", 0, 0.1518, 0], ["Pb", "2c", 0, 0, 0.5], ["Hf", "4h", 0, 0.3326, 0.5], ["Te", "4i", 0.2982, 0, 0.2682], ["Te", "8j", 0.2473, 0.3184, 0.2704]], "relaxed_in": "r²SCAN+rVV10", "starting_structure": "a calculated one from the Alexandria database"}, "values": {"sites": {"Na": {"Vzz_1e21_V_per_m2": -0.094, "asymmetry": 0.83, "Vzz_axis": "at 46° to its shortest bond (to Te)", "isotope": "23Na", "quadrupole_coupling_size_MHz": 0.237, "highest_NQR_line_MHz": 0.132}, "Pb": {"Vzz_1e21_V_per_m2": -7.81, "asymmetry": 0.29}, "Hf": {"Vzz_1e21_V_per_m2": -3.67, "asymmetry": 0.3, "isotope": "177Hf", "quadrupole_coupling_size_MHz": 299, "highest_NQR_line_MHz": 63.5}, "Te1": {"Vzz_1e21_V_per_m2": 7.38, "asymmetry": 0.43}, "Te2": {"Vzz_1e21_V_per_m2": 8.14, "asymmetry": 0.62}}}, "ground_state": {"method": "r²SCAN+rVV10", "program": "dft", "energy_above_hull_meV_per_atom": 18, "magnetic_order": "none"}, "notes_on_the_results": {"notes": ["Where the asymmetry is near 1, Vzz's sign and axis say little."]}, "run_times": {"this_property": ["r²SCAN+rVV10 single point with electric field gradients (11 atoms, 5×5×5 k-mesh): 15 s on 16 vCPUs (Intel Xeon)."]}}